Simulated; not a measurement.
{"formula": "Ca2ZnN2", "space_group": "I4/mmm", "property": "Seebeck coefficient against doping and temperature", "of": {"carriers": "electrons"}, "method": {"name": "Boltzmann equation at a constant relaxation time, on HSE06's bands with spin–orbit coupling, as our own script fitted them to its levels and r²SCAN's", "program": "The DFT code and BoltzTraP2 26.3.1", "known_error": "In our tests on 16 doped crystals with gaps under 1 eV in r²SCAN, it missed 66 measured coefficients by 20 μV/K in the median, and nine in ten by under 70."}, "notes": ["BoltzTraP2 interpolated the bands from 311 k-points that symmetry leaves distinct, and misses further points near the edges by about 1 meV.", "Each mass is that of one parabolic band with as many electrons and the same conductivity or Seebeck coefficient.", "While one sign of carrier conducts, the coefficient depends on how the relaxation time changes with energy, and not on its length. The second set of values has scattering in proportion to the density of states, which in doped crystals missed measurements by more, nearly always falling short, and sometimes had the wrong sign.", "Doping only moves the Fermi level in the static crystal's bands, which is crude at 10²¹ per cm³. Phonon drag and polarons are left out, and whether the crystal can be so doped or so heated isn't calculated."], "caution": "Some of these results are doubtful; see the notes after them.", "values": {"net_doping_per_cm3": [1e+18, 1e+19, 1e+20, 1e+21], "seebeck_coefficient_microvolt_per_K": {"300 K": [-661, -463, -265, -78], "600 K": [-722, -523, -325, -131], "900 K": [-759, -561, -362, -167]}, "seebeck_coefficient_with_scattering_by_density_of_states_microvolt_per_K": {"300 K": [-654, -456, -259, -74], "600 K": [-713, -515, -317, -121], "900 K": [-744, -546, -348, -149]}, "seebeck_coefficient_by_axis_microvolt_per_K": {"a": {"300 K": [-661, -463, -265, -78], "600 K": [-721, -523, -324, -130], "900 K": [-755, -558, -359, -163]}, "c": {"300 K": [-646, -448, -252, -106], "600 K": [-844, -651, -460, -313], "900 K": [-989, -795, -597, -395]}}, "conductivity_over_relaxation_time_1e18_per_ohm_m_s": {"300 K": [0.024, 0.24, 2.4, 23], "600 K": [0.023, 0.23, 2.3, 22], "900 K": [0.022, 0.22, 2.2, 22]}, "conductivity_over_relaxation_time_by_axis_1e18_per_ohm_m_s": {"a": {"300 K": [0.035, 0.35, 3.5, 34], "600 K": [0.034, 0.34, 3.4, 33], "900 K": [0.033, 0.33, 3.3, 32]}, "c": {"300 K": [0.0003, 0.0029, 0.029, 0.25], "600 K": [0.00038, 0.0038, 0.039, 0.54], "900 K": [0.0009, 0.009, 0.093, 1.3]}}, "undoped_seebeck_coefficient_microvolt_per_K": {"900 K": 34}, "undoped_seebeck_coefficient_with_scattering_by_density_of_states_microvolt_per_K": {"900 K": 282}, "undoped_seebeck_coefficient_by_axis_microvolt_per_K": {"a": {"900 K": 7}, "c": {"900 K": 718}}, "undoped_conductivity_over_relaxation_time_1e18_per_ohm_m_s": {"900 K": 0.00068}, "undoped_conductivity_over_relaxation_time_by_axis_1e18_per_ohm_m_s": {"a": {"900 K": 0.00098}, "c": {"900 K": 7.9e-05}}, "undoped_carriers_of_each_sign_per_cm3": {"900 K": 1.5e+16}, "fermi_level_above_the_conduction_band_bottom_eV": {"300 K": [-0.14, -0.08, -0.02, 0.09], "600 K": [-0.33, -0.21, -0.09, 0.08], "900 K": [-0.53, -0.35, -0.17, 0.05]}, "conductivity_mass_in_electron_masses": {"300 K": [1.2, 1.2, 1.2, 1.2], "600 K": [1.2, 1.2, 1.2, 1.3], "900 K": [1.3, 1.3, 1.3, 1.3]}, "seebeck_mass_in_electron_masses": {"300 K": [3.7, 3.7, 3.6, 2.7], "600 K": [2.9, 2.9, 2.9, 2.5], "900 K": [2.6, 2.6, 2.6, 2.4]}, "highest_power_factor_over_relaxation_time_1e10_W_per_m_K2_s": {"300 K": 21, "600 K": 40, "900 K": 60}, "doping_at_that_power_factor_per_cm3": {"300 K": 3e+20, "600 K": 6e+20, "900 K": 1e+21}, "seebeck_coefficient_at_that_power_factor_microvolt_per_K": {"300 K": -167, "600 K": -168, "900 K": -167}, "gap_of_these_bands_eV": 1.63}, "structure": {"cell": {"a": 3.571, "c": 12.503}, "sites": [["Ca", "4e", 0, 0, 0.3369], ["Zn", "2a", 0, 0, 0], ["N", "4e", 0, 0, 0.1456]], "relaxed_in": "r²SCAN", "starting_structure": "a measured one from the Crystallography Open Database"}, "ground_state": {"method": "r²SCAN", "program": "dft", "energy_above_hull_meV_per_atom": 0, "magnetic_order": "none"}, "notes_on_the_results": {"notes": ["The bands are r²SCAN's, corrected by a fit to HSE06's own levels at 58 k-points. Near the edges the fit misses a point that is left out of it by about 1 meV, on average.", "The bands have a gap of 1.63 eV, against a gap of 1.00 eV in r²SCAN with spin–orbit coupling.", "Within 0.3 eV of their bottom, the conduction bands have minima at the zone-boundary point k = (0.5, 0, 0.5) (2 valleys) and at Γ (one valley, 0.19 eV higher). Here k is in the reciprocal axes of the conventional cell. Valleys with a barrier of under 15 meV between them count as one.", "The undoped values hang on the gap, and the coefficient above all on the assumption that electrons and holes have the same relaxation time. At 900 K they hold only for a perfect crystal, since a real one's defects can outnumber so few carriers. At 900 K the coefficient can be tens of μV/K off, since the sums count no state over 18 kT from the Fermi level. At 300 and 600 K the gap is too wide for the sums to give them.", "The values without an axis are for grains of all orientations side by side. It can conduct under 5% as well along c as it does at best, so the coefficient there is of little use.", "The highest power factor is sought among the dopings of 10¹⁷ to 10²¹ per cm³ that give the coefficient the carriers' own sign, and leave the Fermi level within 0.5 eV of the gap. At 900 K it is still rising at one of those limits.", "The remaining notes are on the crystal's structure and ground state.", "At its size, the gap in r²SCAN is typically 20 to 40% too narrow, by our tests, and can be under half the real one."]}, "run_times": {"this_property": ["r²SCAN+SOC single point with band energies, 3 runs (5 atoms, 147 k-points): from 10 s (bands at 21 k-points) to 16 s (bands at 60 k-points) on 4 vCPUs (AMD EPYC), summing to 37 s.", "r²SCAN+SOC single point with band energies, 2 runs (5 atoms, 147 k-points): 10 s (bands at 141 k-points) and 11 s (bands at 136 k-points) on 16 vCPUs (AMD EPYC).", "Gaussian-process model of a hybrid's correction to the bands, 3 runs: 1 s each on 4 vCPUs (Intel Xeon), summing to 3 s.", "HSE06+SOC single point with band energies, 2 runs (5 atoms, 147 k-points, light settings): 38 s (bands at 21 k-points) and 46 s (bands at 17 k-points) on 16 vCPUs (AMD EPYC).", "BoltzTraP2, band interpolation and Boltzmann transport (5 atoms, 6 bands, 311 irreducible k-points): 5 s on 4 vCPUs (Intel Xeon).", "BoltzTraP2, band interpolation and search for valleys (5 atoms, 6 bands, 311 irreducible k-points): 3 s on 4 vCPUs (Intel Xeon).", "Together these used 31 vCPU-minutes."]}}